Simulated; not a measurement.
{"formula": "TaRh2Pt6", "space_group": "P4_2/mnm", "property": "Bader charges", "method": {"name": "r²SCAN, with Bader's analysis of the density", "program": "our DFT code", "known_error": "In our tests on over 100 crystals, our DFT code's and VASP's mean charges of an element differed by 0.01 e in the median, and by about 0.3 e at most, in perchlorates, where our DFT code's match a calculation with all the electrons."}, "notes": ["Sites are numbered by element in the order of the structure's list, and are given only where an element's atoms differ by 0.05 e or more.", "A Bader charge is not an oxidation state: in a salt it's usually smaller, and in an alloy it also counts how the atoms share the space.", "Our own script averages the atoms' charges, and gives any maximum of the density on a bond between two like atoms of a non-metal or metalloid to those atoms.", "Electrons between the atoms, as in an electride, count as an atom's unless the density has a maximum there.", "The values leave out spin–orbit coupling."], "structure": {"cell": {"a": 8.334, "c": 3.904}, "sites": [["Ta", "2a", 0, 0, 0], ["Rh", "4f", 0.339, 0.339, 0], ["Pt", "4g", 0.3378, 0.6622, 0], ["Pt", "8i", 0.0001, 0.6713, 0]], "relaxed_in": "r²SCAN", "starting_structure": "a calculated one from the Alexandria database"}, "values": {"mean_charges_e": {"Ta": 1.85, "Rh": 0.0, "Pt": -0.31}, "charges_of_unlike_sites_e": {"Pt1": -0.36, "Pt2": -0.28}, "mean_basin_volumes_Å3": {"Ta": 11.2, "Rh": 13.9, "Pt": 16.1}}, "ground_state": {"method": "r²SCAN", "program": "our DFT code", "energy_above_hull_meV_per_atom": 0, "magnetic_order": "none"}, "run_times": {"this_property": ["Our DFT code, r²SCAN single point with Bader charges (18 atoms, 350 k-points): 13 s on 16 vCPUs (AMD EPYC)."]}}